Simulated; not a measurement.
{"material": "NiSi₂ on Cd₂SeTe(110)", "family": "semiconductors under one contact", "design": {"semiconductor": "Cd2SeTe", "face": "(110)", "contact": "NiSi2"}, "name": "NiSi₂ on Cd₂SeTe(110)", "semiconductor": "Cd2SeTe", "semiconductor_face": "(110)", "contact": "NiSi2", "contact_structure": "fluorite type", "contact_space_group": "Fm-3m", "spin": "none, so any magnetic order is left out", "terminating_element": null, "segregated_element": null, "method": "Periodic cells of alternating semiconductor and contact, each with two interfaces and its own orientation of the contact, which takes the strain. The learned potential PET-MAD chose each cell's endings and arrangement. Our DFT code then relaxed all but the semiconductor's middle in r²SCAN (PAW, 480 eV). A barrier joins r²SCAN's Fermi level to the bulk's HSE06 band edges through the electrostatic potential in that middle, with spin–orbit coupling in the valence edge. It and the interface energy are means of the cell's two interfaces. The interface energy is against the bulk semiconductor and the strained contact, whose strain energy is the learned potential's, at the chemical potentials given, which are in the middle of any range that is left free, and against the pure element for any added atoms. That with no reservoir has each cell at the potentials that favour it least, of those that the two crystals allow with the difference between the two mixed elements held as given. A relaxation has settled once its forces are under 0.12 eV/Å and the next step promises under 0.03 eV, or once they are under 0.35 eV/Å and two steps have gained under 0.03 eV.", "check_against_measurements": {"summary": "The calculated electron barriers were compared with 84 published values, for cleanly laid metals and a few silicides on 16 semiconductors, and their difference between two semiconductors under one contact was 0.42 eV off (root mean square), or 0.38 eV without two partly finished cases. Diamond, SiC, GaN and ZnO were then set aside, as their barriers had been 0.6 to 1.2 eV off in separate checks of changing the contact, and on the other eleven it was 0.30 eV off, against 0.58 eV for predicting none, with barriers that were 0.16 eV too low on average, and nearly 0.4 eV on ZnS, ZnTe and CdTe. The difference between two contacts on one III–V crystal was worse than predicting none, and so was that between two nitrides or other such compounds on Si or Ge. On Ge, counting a later comparison, six of the seven contacts that were calculated under 0.35 eV measure 0.49 to 0.60. The ordered alloys, InAs, GaSb, AlSb, AlP, BP, BAs, BeTe, CdSe, the polar faces of CdS, compound contacts on any of these but Si and Ge, hole barriers, interface energies and the effect of changing the face are unchecked.", "properties": {"electron barrier": {"bar": "missed, with an error in a change of 0.42 eV, against a bar of 0.40 and 1.50 for predicting no change, once two partly finished cases are counted", "least_change_taken_as_resolved": "0.45 eV"}}, "failed": {"a barrier's change between two contacts on one III–V crystal": "an error in a change of 0.22 eV, against a bar of 0.40 and 0.17 for predicting no change", "a barrier's change between two nitrides or other such compounds on Si or Ge": "an error in a change of 0.36 eV, against a bar of 0.40 and 0.26 for predicting no change"}}, "notes": ["every interface is clean and at 0 K; the search lets the outer 3 to 4 Å of each crystal mix, which for a reactive metal can take up most or all of the contact, as that may be only 11 Å thick", "the search is short and can miss the lowest arrangement, and the barriers have no image lowering or band bending", "the k-mesh is shifted to leave out the zone's centre, so states at a band's very edge aren't sampled; a negative barrier means that the Fermi level lies in the band, and its size is rough", "VASP supplied the band edges' small steps from the k-mesh to the true extrema, and the spin–orbit shift", "the two mixed elements' chemical potentials differ as the energies of formation of CdSe and CdTe do, or as nearly as the contact allows", "Cd₂SeTe is an ordered crystal, which stands for the alloy with equal parts", "a parent compound's calculated gap is 0.2 to 0.4 eV too narrow, so this crystal's is probably narrower than the real alloy's"], "caution": "Some of these results are doubtful; see the notes after them.", "electron_barrier_eV": 0.1, "hole_barrier_eV": 1.0, "hse06_band_gap_eV": 1.1, "interface_energy_J_per_m2": 1.02, "interface_energy_with_no_reservoir_J_per_m2": 1.19, "values_are": "means over the cells", "cells_without_a_result": 0, "barrier_standard_error_eV": 0.08, "barrier_standard_error_is": "from the 0.14 eV by which such a contact's cells usually scatter", "chemical_potentials_against_the_elements_eV": {"Cd": -0.55, "Se": -0.95, "Te": -0.55, "Ni": -0.53, "Si": -0.26}, "cells": [{"contact_face": "(100)", "contact_strains_percent": [1.9, -3.7], "area_angstrom2": 85.4, "formula": "Cd39Ni36Se18Si60Te21", "electron_barrier_eV": 0.13, "hole_barrier_eV": 0.96, "interface_energy_J_per_m2": 0.92, "k_mesh": [4, 2, 1], "largest_force_eV_per_angstrom": 0.04, "relaxation_settled": true, "thickest_mixed_layer_angstrom": 0.0, "contact_atoms": 96, "contact_atoms_over_3.6_angstrom_from_the_semiconductors": 70, "structure_from_the_learned_potential": {"lattice_angstrom": [[4.501, 6.324, 0.0], [-9.002, 6.324, 0.0], [-0.338, -3.685, 44.146]], "species": ["Ni", "Ni", "Ni", "Ni", "Ni", "Ni", "Si", "Si", "Si", "Si", "Si", "Si", "Si", "Si", "Si", "Si", "Si", "Si", "Ni", "Ni", "Ni", "Ni", "Ni", "Ni", "Cd", "Te", "Cd", "Te", "Cd", "Te", "Cd", "Se", "Cd", "Se", "Se", "Cd", "Te", "Cd", "Te", "Te", "Cd", "Cd", "Se", "Cd", "Se", "Cd", "Se", "Cd", "Cd", "Te", "Cd", "Te", "Cd", "Te", "Se", "Cd", "Se", "Cd", "Se", "Cd", "Cd", "Te", "Cd", "Te", "Cd", "Te", "Se", "Cd", "Se", "Cd", "Se", "Cd", "Cd", "Te", "Cd", "Te", "Cd", "Te", "Se", "Cd", "Se", "Cd", "Se", "Cd", "Cd", "Cd", "Te", "Te", "Cd", "Te", "Cd", "Se", "Se", "Cd", "Se", "Cd", "Te", "Cd", "Te", "Cd", "Te", "Cd", "Ni", "Ni", "Ni", "Ni", "Ni", "Ni", "Si", "Si", "Si", "Si", "Si", "Si", "Si", "Si", "Si", "Si", "Si", "Si", "Ni", "Ni", "Ni", "Ni", "Ni", "Ni", "Si", "Si", "Si", "Si", "Si", "Si", "Si", "Si", "Si", "Si", "Si", "Si", "Ni", "Ni", "Ni", "Ni", "Ni", "Ni", "Si", "Si", "Si", "Si", "Si", "Si", "Si", "Si", "Si", "Si", "Si", "Si", "Ni", "Ni", "Ni", "Ni", "Ni", "Ni", "Si", "Si", "Si", "Si", "Si", "Si", "Si", "Si", "Si", "Si", "Si", "Si"], "cartesian_positions_angstrom": [[-1.406, 3.622, -18.092], [-5.133, 10.982, -18.066], [-2.151, 8.868, -18.072], [-4.391, 5.719, -18.071], [0.853, 6.757, -18.072], [-7.385, 7.818, -18.036], [-2.524, 2.035, -16.77], [-6.232, 9.398, -16.716], [-3.288, 7.317, -16.713], [-5.474, 4.107, -16.706], [-0.279, 5.187, -16.66], [-8.536, 6.224, -16.628], [0.06, 2.529, -16.601], [-0.622, 7.845, -16.587], [-5.868, 6.769, -16.572], [2.339, 5.675, -16.572], [-3.636, 9.931, -16.562], [-2.873, 4.689, -16.57], [-6.956, 5.158, -15.47], [1.206, 4.08, -15.444], [-1.083, 0.963, -15.425], [-1.759, 6.3, -15.419], [-3.966, 3.098, -15.414], [-4.751, 8.362, -15.327], [-5.04, 5.067, -13.7], [-6.701, 8.962, -13.697], [0.088, 5.769, -13.611], [1.836, 8.122, -13.601], [-8.261, 6.397, -13.553], [-3.11, 7.366, -13.536], [-2.458, 9.328, -11.4], [-4.288, 11.324, -11.266], [-2.229, 3.268, -11.193], [-0.048, 4.814, -11.136], [-4.666, 4.423, -11.127], [2.397, 3.684, -11.093], [-6.66, 8.035, -9.078], [-4.604, 6.089, -9.022], [-2.38, 7.818, -9.026], [2.276, 7.874, -8.982], [-8.88, 6.325, -8.929], [-0.045, 6.296, -8.892], [-4.545, 4.699, -6.736], [-2.286, 9.541, -6.78], [-4.475, 11.093, -6.756], [2.278, 3.279, -6.739], [-0.002, 4.726, -6.729], [-2.265, 3.268, -6.745], [-4.501, 6.213, -4.5], [-2.25, 7.905, -4.5], [-4.501, 12.537, -4.5], [-6.751, 7.905, -4.5], [0.0, 6.213, -4.5], [2.25, 7.905, -4.5], [-4.501, 4.744, -2.25], [-2.25, 9.598, -2.25], [-4.501, 11.068, -2.25], [2.25, 3.273, -2.25], [0.0, 4.744, -2.25], [-2.25, 3.273, -2.25], [-4.501, 6.213, 0.0], [-2.25, 7.905, 0.0], [-4.501, 12.537, 0.0], [-6.751, 7.905, 0.0], [0.0, 6.213, 0.0], [2.25, 7.905, 0.0], [-4.501, 4.744, 2.25], [-2.25, 9.598, 2.25], [-4.501, 11.068, 2.25], [2.25, 3.273, 2.25], [0.0, 4.744, 2.25], [-2.25, 3.273, 2.25], [-4.501, 6.213, 4.5], [-2.25, 7.905, 4.5], [-4.501, 12.537, 4.5], [-6.751, 7.905, 4.5], [0.0, 6.213, 4.5], [2.25, 7.905, 4.5], [-4.468, 4.766, 6.754], [-2.217, 9.604, 6.741], [-4.497, 11.052, 6.729], [2.244, 3.268, 6.748], [-0.037, 4.698, 6.735], [-2.277, 3.214, 6.784], [4.466, 6.297, 8.894], [-4.369, 6.32, 8.928], [-6.713, 7.872, 8.983], [2.131, 7.82, 9.03], [-0.09, 6.087, 9.022], [-2.148, 8.031, 9.075], [-2.093, 10.004, 11.087], [-0.15, 4.422, 11.127], [-4.534, 11.136, 11.137], [2.288, 3.267, 11.195], [-4.279, 4.999, 11.266], [-2.444, 3.01, 11.403], [1.416, 7.37, 13.534], [-3.731, 6.401, 13.554], [-7.146, 8.119, 13.597], [-4.397, 12.094, 13.612], [-2.169, 8.966, 13.695], [-0.529, 5.086, 13.696], [-0.22, 8.37, 15.326], [0.561, 3.102, 15.407], [2.765, 6.31, 15.419], [-5.557, 7.296, 15.422], [-3.262, 10.409, 15.44], [-2.43, 5.162, 15.469], [1.656, 4.693, 16.564], [-6.633, 5.682, 16.567], [-3.606, 3.611, 16.565], [-1.337, 6.774, 16.569], [-0.593, 1.527, 16.586], [-4.411, 8.859, 16.595], [-4.008, 6.232, 16.623], [-4.749, 11.52, 16.651], [-0.942, 4.113, 16.702], [1.241, 7.324, 16.717], [-1.7, 9.406, 16.715], [-6.995, 8.37, 16.768], [-2.853, 7.824, 18.032], [-8.115, 6.764, 18.069], [0.143, 5.722, 18.071], [-2.115, 2.549, 18.074], [-5.103, 4.665, 18.066], [-5.873, 9.953, 18.087], [-0.983, 4.134, 19.336], [-6.989, 8.351, 19.348], [-3.981, 6.25, 19.314], [1.265, 7.297, 19.346], [-4.736, 11.518, 19.338], [-1.732, 9.401, 19.329], [-3.607, 3.613, 19.399], [-0.612, 1.494, 19.404], [-6.607, 5.712, 19.395], [-1.367, 6.771, 19.395], [1.637, 4.671, 19.414], [-4.353, 8.878, 19.384], [2.768, 6.246, 20.742], [-3.23, 10.457, 20.724], [-0.238, 8.354, 20.726], [0.514, 3.079, 20.734], [-5.477, 7.303, 20.721], [-2.486, 5.196, 20.726], [-0.606, 1.497, 22.039], [-6.604, 5.716, 22.024], [-3.612, 3.613, 22.026], [1.643, 4.66, 22.037], [-4.355, 8.88, 22.031], [-1.361, 6.771, 22.029], [1.262, 7.299, 22.112], [-4.726, 11.511, 22.112], [-1.733, 9.406, 22.112], [-0.987, 4.137, 22.107], [-6.977, 8.351, 22.114], [-3.983, 6.248, 22.11], [-5.849, 9.934, 23.422], [-2.856, 7.828, 23.416], [0.135, 5.715, 23.413], [-8.1, 6.766, 23.416], [-5.11, 4.665, 23.414], [-2.11, 2.56, 23.405], [-4.723, 11.511, 24.758], [-1.736, 9.405, 24.746], [1.263, 7.306, 24.731], [-6.977, 8.344, 24.749], [-3.978, 6.246, 24.742], [-0.987, 4.129, 24.742], [1.64, 4.66, 24.793], [-4.35, 8.882, 24.826], [-1.356, 6.769, 24.811], [-0.606, 1.503, 24.801], [-6.601, 5.711, 24.813], [-3.61, 3.61, 24.8]]}, "structure_relaxed_in_r2scan": {"lattice_angstrom": [[4.501, 6.324, 0.0], [-9.002, 6.324, 0.0], [-0.346, -3.677, 44.174]], "species": ["Ni", "Ni", "Ni", "Ni", "Ni", "Ni", "Si", "Si", "Si", "Si", "Si", "Si", "Si", "Si", "Si", "Si", "Si", "Si", "Ni", "Ni", "Ni", "Ni", "Ni", "Ni", "Cd", "Te", "Cd", "Te", "Cd", "Te", "Cd", "Se", "Cd", "Se", "Se", "Cd", "Te", "Cd", "Te", "Te", "Cd", "Cd", "Se", "Cd", "Se", "Cd", "Se", "Cd", "Cd", "Te", "Cd", "Te", "Cd", "Te", "Se", "Cd", "Se", "Cd", "Se", "Cd", "Cd", "Te", "Cd", "Te", "Cd", "Te", "Se", "Cd", "Se", "Cd", "Se", "Cd", "Cd", "Te", "Cd", "Te", "Cd", "Te", "Se", "Cd", "Se", "Cd", "Se", "Cd", "Cd", "Cd", "Te", "Te", "Cd", "Te", "Cd", "Se", "Se", "Cd", "Se", "Cd", "Te", "Cd", "Te", "Cd", "Te", "Cd", "Ni", "Ni", "Ni", "Ni", "Ni", "Ni", "Si", "Si", "Si", "Si", "Si", "Si", "Si", "Si", "Si", "Si", "Si", "Si", "Ni", "Ni", "Ni", "Ni", "Ni", "Ni", "Si", "Si", "Si", "Si", "Si", "Si", "Si", "Si", "Si", "Si", "Si", "Si", "Ni", "Ni", "Ni", "Ni", "Ni", "Ni", "Si", "Si", "Si", "Si", "Si", "Si", "Si", "Si", "Si", "Si", "Si", "Si", "Ni", "Ni", "Ni", "Ni", "Ni", "Ni", "Si", "Si", "Si", "Si", "Si", "Si", "Si", "Si", "Si", "Si", "Si", "Si"], "cartesian_positions_angstrom": [[-1.399, 3.61, -18.106], [-5.129, 10.964, -18.076], [-2.159, 8.838, -18.078], [-4.392, 5.703, -18.078], [0.852, 6.753, -18.094], [-7.372, 7.822, -18.059], [-2.521, 2.022, -16.769], [-6.229, 9.39, -16.7], [-3.292, 7.296, -16.698], [-5.489, 4.088, -16.701], [-0.276, 5.184, -16.685], [-8.511, 6.221, -16.652], [0.07, 2.522, -16.632], [-0.623, 7.828, -16.61], [-5.872, 6.76, -16.585], [2.345, 5.669, -16.606], [-3.634, 9.919, -16.555], [-2.875, 4.67, -16.593], [-6.959, 5.155, -15.457], [1.198, 4.082, -15.444], [-1.069, 0.956, -15.439], [-1.756, 6.272, -15.412], [-3.961, 3.071, -15.409], [-4.761, 8.339, -15.306], [-5.024, 5.13, -13.696], [-6.743, 8.938, -13.672], [0.12, 5.772, -13.599], [1.873, 8.111, -13.562], [-8.288, 6.36, -13.547], [-3.053, 7.396, -13.503], [-2.434, 9.353, -11.406], [-4.292, 11.322, -11.234], [-2.239, 3.3, -11.19], [-0.055, 4.817, -11.101], [-4.663, 4.452, -11.099], [2.393, 3.705, -11.092], [-6.667, 8.045, -9.07], [-4.602, 6.104, -9.008], [-2.374, 7.831, -9.017], [2.272, 7.883, -8.978], [-8.885, 6.325, -8.919], [-0.045, 6.295, -8.882], [-4.543, 4.706, -6.725], [-2.284, 9.553, -6.786], [-4.475, 11.097, -6.743], [2.277, 3.291, -6.744], [-0.002, 4.73, -6.716], [-2.265, 3.279, -6.752], [-4.501, 6.213, -4.5], [-2.25, 7.905, -4.5], [-4.501, 12.537, -4.5], [-6.751, 7.905, -4.5], [0.0, 6.213, -4.5], [2.25, 7.905, -4.5], [-4.501, 4.744, -2.25], [-2.25, 9.598, -2.25], [-4.501, 11.068, -2.25], [2.25, 3.273, -2.25], [0.0, 4.744, -2.25], [-2.25, 3.273, -2.25], [-4.501, 6.213, 0.0], [-2.25, 7.905, 0.0], [-4.501, 12.537, 0.0], [-6.751, 7.905, 0.0], [0.0, 6.213, 0.0], [2.25, 7.905, 0.0], [-4.501, 4.744, 2.25], [-2.25, 9.598, 2.25], [-4.501, 11.068, 2.25], [2.25, 3.273, 2.25], [0.0, 4.744, 2.25], [-2.25, 3.273, 2.25], [-4.501, 6.213, 4.5], [-2.25, 7.905, 4.5], [-4.501, 12.537, 4.5], [-6.751, 7.905, 4.5], [0.0, 6.213, 4.5], [2.25, 7.905, 4.5], [-4.469, 4.772, 6.742], [-2.218, 9.616, 6.743], [-4.497, 11.056, 6.716], [2.242, 3.281, 6.751], [-0.036, 4.706, 6.724], [-2.277, 3.229, 6.785], [4.466, 6.299, 8.88], [-4.374, 6.328, 8.916], [-6.719, 7.884, 8.976], [2.136, 7.834, 9.018], [-0.091, 6.107, 9.005], [-2.156, 8.046, 9.068], [-2.091, 10.032, 11.087], [-0.147, 4.455, 11.094], [-4.54, 11.144, 11.096], [2.278, 3.305, 11.185], [-4.277, 5.003, 11.231], [-2.419, 3.035, 11.404], [1.469, 7.401, 13.498], [-3.764, 6.362, 13.542], [-7.106, 8.114, 13.552], [-4.359, 12.102, 13.59], [-2.218, 8.94, 13.665], [-0.501, 5.135, 13.688], [-0.233, 8.348, 15.301], [0.567, 3.079, 15.398], [2.771, 6.282, 15.403], [-5.545, 7.288, 15.428], [-3.277, 10.415, 15.431], [-2.431, 5.164, 15.453], [1.652, 4.679, 16.581], [-6.633, 5.678, 16.593], [-3.606, 3.603, 16.549], [-1.343, 6.768, 16.58], [-0.595, 1.513, 16.599], [-4.404, 8.855, 16.619], [-3.984, 6.234, 16.642], [-4.75, 11.517, 16.675], [-0.958, 4.097, 16.693], [1.237, 7.304, 16.692], [-1.704, 9.402, 16.69], [-6.997, 8.354, 16.758], [-2.846, 7.834, 18.046], [-8.123, 6.762, 18.082], [0.14, 5.711, 18.072], [-2.127, 2.522, 18.07], [-5.105, 4.653, 18.061], [-5.875, 9.943, 18.089], [-0.992, 4.12, 19.343], [-6.993, 8.349, 19.369], [-3.982, 6.245, 19.324], [1.259, 7.283, 19.363], [-4.741, 11.51, 19.358], [-1.729, 9.403, 19.347], [-3.612, 3.605, 19.39], [-0.618, 1.492, 19.409], [-6.603, 5.713, 19.388], [-1.362, 6.772, 19.388], [1.633, 4.665, 19.412], [-4.354, 8.879, 19.383], [2.766, 6.235, 20.756], [-3.232, 10.46, 20.735], [-0.238, 8.347, 20.74], [0.506, 3.079, 20.75], [-5.472, 7.3, 20.733], [-2.49, 5.191, 20.726], [-0.611, 1.494, 22.056], [-6.604, 5.718, 22.04], [-3.612, 3.61, 22.04], [1.638, 4.657, 22.06], [-4.351, 8.878, 22.049], [-1.37, 6.769, 22.044], [1.258, 7.294, 22.112], [-4.727, 11.511, 22.116], [-1.738, 9.401, 22.112], [-0.998, 4.137, 22.107], [-6.977, 8.352, 22.112], [-3.981, 6.243, 22.111], [-5.847, 9.931, 23.427], [-2.858, 7.824, 23.429], [0.123, 5.715, 23.418], [-8.101, 6.772, 23.42], [-5.111, 4.659, 23.414], [-2.115, 2.552, 23.411], [-4.724, 11.514, 24.774], [-1.734, 9.408, 24.77], [1.254, 7.303, 24.753], [-6.975, 8.348, 24.776], [-3.984, 6.24, 24.765], [-0.996, 4.13, 24.76], [1.633, 4.661, 24.791], [-4.352, 8.879, 24.834], [-1.369, 6.758, 24.826], [-0.612, 1.5, 24.799], [-6.601, 5.713, 24.811], [-3.62, 3.597, 24.803]]}}, {"contact_face": "(110)", "contact_strains_percent": [2.4, 1.7], "area_angstrom2": 85.4, "formula": "Cd39Ni29Se18Si56Te21", "electron_barrier_eV": -0.04, "hole_barrier_eV": 1.14, "interface_energy_J_per_m2": 1.14, "k_mesh": [4, 2, 1], "largest_force_eV_per_angstrom": 0.118, "relaxation_settled": true, "thickest_mixed_layer_angstrom": 0.0, "contact_atoms": 85, "contact_atoms_over_3.6_angstrom_from_the_semiconductors": 60, "structure_from_the_learned_potential": {"lattice_angstrom": [[4.501, 6.324, 0.0], [-9.002, 6.324, 0.0], [2.238, -3.231, 42.91]], "species": ["Ni", "Ni", "Si", "Si", "Si", "Ni", "Si", "Si", "Ni", "Si", "Si", "Si", "Ni", "Ni", "Si", "Si", "Ni", "Si", "Si", "Ni", "Si", "Si", "Si", "Si", "Ni", "Cd", "Cd", "Te", "Cd", "Te", "Te", "Cd", "Cd", "Se", "Se", "Se", "Cd", "Te", "Te", "Te", "Cd", "Cd", "Cd", "Se", "Cd", "Se", "Cd", "Se", "Cd", "Cd", "Te", "Cd", "Te", "Cd", "Te", "Se", "Cd", "Se", "Cd", "Se", "Cd", "Cd", "Te", "Cd", "Te", "Cd", "Te", "Se", "Cd", "Se", "Cd", "Se", "Cd", "Cd", "Te", "Cd", "Te", "Cd", "Te", "Se", "Cd", "Se", "Cd", "Se", "Cd", "Cd", "Cd", "Cd", "Te", "Te", "Te", "Cd", "Se", "Se", "Se", "Cd", "Cd", "Te", "Te", "Cd", "Te", "Cd", "Cd", "Si", "Si", "Si", "Si", "Si", "Si", "Ni", "Ni", "Si", "Si", "Ni", "Ni", "Si", "Si", "Si", "Ni", "Si", "Ni", "Si", "Si", "Si", "Si", "Ni", "Ni", "Si", "Si", "Si", "Si", "Ni", "Ni", "Ni", "Ni", "Si", "Si", "Si", "Si", "Si", "Si", "Si", "Si", "Ni", "Ni", "Ni", "Ni", "Si", "Si", "Si", "Si", "Si", "Si", "Si", "Si", "Ni", "Ni", "Ni", "Ni", "Si", "Si", "Si", "Si"], "cartesian_positions_angstrom": [[-4.668, 8.228, -17.88], [-6.907, 5.078, -17.896], [-4.599, 10.577, -17.813], [-4.716, 5.872, -17.809], [-2.462, 9.05, -17.767], [-0.159, 5.063, -17.721], [-6.871, 7.433, -17.755], [-2.37, 4.261, -17.698], [-2.409, 1.898, -17.659], [2.052, 5.854, -17.687], [-0.168, 2.718, -17.644], [-0.152, 7.421, -17.637], [-3.611, 5.1, -16.003], [3.31, 5.006, -16.002], [-3.571, 7.416, -15.974], [-7.998, 5.808, -15.96], [-1.379, 8.334, -15.931], [-5.766, 9.029, -15.93], [-1.154, 1.006, -15.861], [1.025, 1.841, -15.893], [-5.82, 4.348, -15.899], [-1.415, 5.909, -15.852], [-3.666, 2.793, -15.844], [1.089, 4.229, -15.815], [-4.67, 8.19, -14.202], [-4.257, 10.796, -13.796], [0.102, 5.643, -13.725], [1.934, 7.98, -13.686], [-4.769, 5.616, -13.675], [-7.025, 7.706, -13.468], [-2.298, 8.305, -13.45], [2.301, 3.252, -11.309], [-2.219, 3.316, -11.298], [0.03, 4.726, -11.267], [-4.437, 4.802, -11.193], [-4.543, 11.138, -11.178], [-2.231, 9.808, -10.993], [-2.27, 1.611, -9.076], [-6.738, 7.926, -9.03], [-2.207, 7.908, -8.967], [0.024, 6.202, -8.983], [-4.48, 6.288, -8.917], [4.494, 6.305, -8.903], [-4.493, 4.741, -6.75], [-2.242, 9.608, -6.71], [-4.503, 11.063, -6.752], [2.253, 3.259, -6.739], [0.001, 4.728, -6.763], [-2.254, 3.251, -6.751], [-4.501, 6.213, -4.5], [-2.25, 7.905, -4.5], [-4.501, 12.537, -4.5], [-6.751, 7.905, -4.5], [0.0, 6.213, -4.5], [2.25, 7.905, -4.5], [-4.501, 4.744, -2.25], [-2.25, 9.598, -2.25], [-4.501, 11.068, -2.25], [2.25, 3.273, -2.25], [0.0, 4.744, -2.25], [-2.25, 3.273, -2.25], [-4.501, 6.213, 0.0], [-2.25, 7.905, 0.0], [-4.501, 12.537, 0.0], [-6.751, 7.905, 0.0], [0.0, 6.213, 0.0], [2.25, 7.905, 0.0], [-4.501, 4.744, 2.25], [-2.25, 9.598, 2.25], [-4.501, 11.068, 2.25], [2.25, 3.273, 2.25], [0.0, 4.744, 2.25], [-2.25, 3.273, 2.25], [-4.501, 6.213, 4.5], [-2.25, 7.905, 4.5], [-4.501, 12.537, 4.5], [-6.751, 7.905, 4.5], [0.0, 6.213, 4.5], [2.25, 7.905, 4.5], [-4.511, 4.735, 6.75], [-2.254, 9.573, 6.75], [-4.506, 11.046, 6.754], [2.242, 3.246, 6.755], [0.007, 4.742, 6.749], [-2.245, 3.286, 6.712], [-4.518, 6.288, 8.908], [0.025, 6.274, 8.928], [-4.498, 12.541, 8.957], [-2.221, 1.605, 8.975], [-2.243, 7.91, 9.036], [-6.779, 7.929, 9.073], [-2.236, 3.516, 11.005], [-4.498, 11.03, 11.217], [0.049, 4.844, 11.23], [-4.552, 4.855, 11.24], [-2.21, 9.61, 11.277], [2.235, 3.322, 11.289], [-2.395, 1.875, 13.388], [-2.423, 7.733, 13.45], [-0.118, 5.969, 13.635], [-7.079, 7.932, 13.644], [-4.384, 11.904, 13.678], [-4.256, 4.1, 13.799], [-1.217, 8.89, 15.75], [-1.337, 4.323, 15.815], [-3.407, 10.474, 15.758], [0.794, 2.75, 15.764], [-5.634, 7.227, 15.783], [3.078, 5.842, 15.793], [-3.441, 8.062, 15.834], [-1.446, 1.972, 15.844], [-3.478, 5.702, 15.873], [0.882, 7.38, 15.898], [-5.655, 4.876, 15.916], [0.854, 5.069, 15.928], [-0.18, 1.038, 17.543], [-4.668, 8.962, 17.557], [-6.935, 5.763, 17.596], [-6.922, 8.144, 17.568], [2.114, 4.194, 17.614], [-4.664, 11.316, 17.651], [-2.376, 7.356, 17.714], [-2.473, 2.667, 17.717], [-0.222, 5.808, 17.763], [-4.602, 4.184, 17.773], [-0.182, 8.161, 17.834], [-2.409, 5.008, 17.854], [-3.617, 5.831, 19.592], [0.967, 2.613, 19.495], [-1.372, 8.993, 19.583], [3.212, 5.776, 19.537], [-1.256, 1.809, 19.52], [-5.831, 5.024, 19.577], [0.997, 4.97, 19.579], [-3.592, 8.185, 19.533], [1.029, 7.325, 19.582], [-3.547, 10.54, 19.543], [-1.217, 4.166, 19.596], [-5.806, 7.375, 19.499], [-2.428, 2.626, 21.404], [-6.965, 5.814, 21.438], [-0.177, 5.787, 21.438], [-4.716, 8.976, 21.411], [-4.671, 11.322, 21.448], [-0.17, 8.158, 21.414], [-6.923, 8.16, 21.405], [-2.42, 4.996, 21.426], [2.125, 4.182, 21.443], [-2.413, 7.368, 21.409], [-0.127, 1.02, 21.407], [-4.662, 4.207, 21.438], [3.206, 5.784, 23.34], [-1.362, 8.99, 23.253], [0.951, 2.62, 23.304], [-3.612, 5.824, 23.261], [-3.576, 8.177, 23.277], [0.985, 4.977, 23.326], [-5.831, 5.02, 23.321], [-1.266, 1.816, 23.271], [-5.795, 7.374, 23.302], [-1.233, 4.169, 23.267], [-3.548, 10.533, 23.341], [1.02, 7.333, 23.257]]}, "structure_relaxed_in_r2scan": {"lattice_angstrom": [[4.501, 6.324, 0.0], [-9.002, 6.324, 0.0], [2.244, -3.239, 42.92]], "species": ["Ni", "Ni", "Si", "Si", "Si", "Ni", "Si", "Si", "Ni", "Si", "Si", "Si", "Ni", "Ni", "Si", "Si", "Ni", "Si", "Si", "Ni", "Si", "Si", "Si", "Si", "Ni", "Cd", "Cd", "Te", "Cd", "Te", "Te", "Cd", "Cd", "Se", "Se", "Se", "Cd", "Te", "Te", "Te", "Cd", "Cd", "Cd", "Se", "Cd", "Se", "Cd", "Se", "Cd", "Cd", "Te", "Cd", "Te", "Cd", "Te", "Se", "Cd", "Se", "Cd", "Se", "Cd", "Cd", "Te", "Cd", "Te", "Cd", "Te", "Se", "Cd", "Se", "Cd", "Se", "Cd", "Cd", "Te", "Cd", "Te", "Cd", "Te", "Se", "Cd", "Se", "Cd", "Se", "Cd", "Cd", "Cd", "Cd", "Te", "Te", "Te", "Cd", "Se", "Se", "Se", "Cd", "Cd", "Te", "Te", "Cd", "Te", "Cd", "Cd", "Si", "Si", "Si", "Si", "Si", "Si", "Ni", "Ni", "Si", "Si", "Ni", "Ni", "Si", "Si", "Si", "Ni", "Si", "Ni", "Si", "Si", "Si", "Si", "Ni", "Ni", "Si", "Si", "Si", "Si", "Ni", "Ni", "Ni", "Ni", "Si", "Si", "Si", "Si", "Si", "Si", "Si", "Si", "Ni", "Ni", "Ni", "Ni", "Si", "Si", "Si", "Si", "Si", "Si", "Si", "Si", "Ni", "Ni", "Ni", "Ni", "Si", "Si", "Si", "Si"], "cartesian_positions_angstrom": [[-4.672, 8.234, -17.93], [-6.91, 5.085, -17.928], [-4.598, 10.579, -17.842], [-4.719, 5.88, -17.832], [-2.467, 9.061, -17.762], [-0.162, 5.068, -17.698], [-6.869, 7.435, -17.761], [-2.39, 4.267, -17.685], [-2.414, 1.905, -17.672], [2.062, 5.86, -17.677], [-0.166, 2.72, -17.618], [-0.166, 7.434, -17.604], [-3.662, 5.114, -16.006], [3.357, 5.014, -16.02], [-3.604, 7.444, -15.993], [-7.956, 5.806, -15.949], [-1.419, 8.354, -15.903], [-5.74, 9.021, -15.948], [-1.124, 1.004, -15.876], [1.064, 1.82, -15.884], [-5.868, 4.36, -15.896], [-1.475, 5.946, -15.837], [-3.702, 2.81, -15.839], [1.148, 4.194, -15.794], [-4.681, 8.188, -14.195], [-4.319, 10.762, -13.782], [0.072, 5.594, -13.738], [1.929, 7.965, -13.697], [-4.656, 5.656, -13.637], [-7.055, 7.647, -13.434], [-2.292, 8.275, -13.398], [2.291, 3.224, -11.359], [-2.208, 3.3, -11.334], [0.03, 4.715, -11.236], [-4.419, 4.786, -11.135], [-4.563, 11.109, -11.112], [-2.232, 9.819, -11.022], [-2.262, 1.608, -9.064], [-6.744, 7.922, -9.022], [-2.206, 7.915, -8.959], [0.021, 6.2, -9.0], [-4.476, 6.287, -8.922], [4.495, 6.283, -8.902], [-4.487, 4.746, -6.727], [-2.238, 9.616, -6.732], [-4.501, 11.061, -6.719], [2.251, 3.266, -6.764], [0.002, 4.736, -6.746], [-2.25, 3.258, -6.778], [-4.501, 6.213, -4.5], [-2.25, 7.905, -4.5], [-4.501, 12.537, -4.5], [-6.751, 7.905, -4.5], [0.0, 6.213, -4.5], [2.25, 7.905, -4.5], [-4.501, 4.744, -2.25], [-2.25, 9.598, -2.25], [-4.501, 11.068, -2.25], [2.25, 3.273, -2.25], [0.0, 4.744, -2.25], [-2.25, 3.273, -2.25], [-4.501, 6.213, 0.0], [-2.25, 7.905, 0.0], [-4.501, 12.537, 0.0], [-6.751, 7.905, 0.0], [0.0, 6.213, 0.0], [2.25, 7.905, 0.0], [-4.501, 4.744, 2.25], [-2.25, 9.598, 2.25], [-4.501, 11.068, 2.25], [2.25, 3.273, 2.25], [0.0, 4.744, 2.25], [-2.25, 3.273, 2.25], [-4.501, 6.213, 4.5], [-2.25, 7.905, 4.5], [-4.501, 12.537, 4.5], [-6.751, 7.905, 4.5], [0.0, 6.213, 4.5], [2.25, 7.905, 4.5], [-4.517, 4.737, 6.725], [-2.258, 9.582, 6.773], [-4.506, 11.056, 6.74], [2.247, 3.251, 6.784], [0.014, 4.746, 6.726], [-2.247, 3.301, 6.729], [-4.527, 6.247, 8.944], [0.026, 6.278, 8.929], [-4.5, 12.541, 8.977], [-2.217, 1.614, 8.96], [-2.262, 7.891, 9.013], [-6.772, 7.928, 9.072], [-2.197, 3.536, 11.017], [-4.496, 11.022, 11.191], [0.075, 4.87, 11.194], [-4.581, 4.748, 11.163], [-2.245, 9.525, 11.349], [2.238, 3.326, 11.324], [-2.324, 1.901, 13.336], [-2.621, 7.571, 13.365], [-0.108, 6.112, 13.608], [-7.084, 7.938, 13.669], [-4.393, 11.847, 13.699], [-4.292, 4.033, 13.798], [-1.171, 8.878, 15.836], [-1.374, 4.329, 15.823], [-3.336, 10.435, 15.733], [0.757, 2.772, 15.766], [-5.592, 7.224, 15.792], [3.014, 5.887, 15.773], [-3.367, 8.052, 15.81], [-1.486, 1.986, 15.827], [-3.431, 5.706, 15.865], [0.839, 7.42, 15.934], [-5.597, 4.881, 15.923], [0.798, 5.099, 15.924], [-0.181, 1.046, 17.509], [-4.656, 8.966, 17.521], [-6.923, 5.77, 17.573], [-6.914, 8.152, 17.576], [2.102, 4.203, 17.584], [-4.664, 11.322, 17.619], [-2.364, 7.357, 17.714], [-2.477, 2.673, 17.719], [-0.225, 5.812, 17.79], [-4.6, 4.177, 17.789], [-0.179, 8.165, 17.911], [-2.411, 5.012, 17.889], [-3.628, 5.846, 19.6], [0.981, 2.61, 19.484], [-1.384, 9.002, 19.611], [3.238, 5.77, 19.52], [-1.239, 1.802, 19.514], [-5.846, 5.03, 19.589], [1.025, 4.965, 19.59], [-3.602, 8.203, 19.522], [1.044, 7.323, 19.606], [-3.564, 10.557, 19.521], [-1.199, 4.162, 19.596], [-5.814, 7.383, 19.488], [-2.404, 2.618, 21.401], [-6.964, 5.822, 21.446], [-0.157, 5.778, 21.444], [-4.717, 8.98, 21.404], [-4.665, 11.324, 21.455], [-0.163, 8.159, 21.434], [-6.919, 8.164, 21.402], [-2.414, 4.998, 21.407], [2.13, 4.183, 21.454], [-2.426, 7.378, 21.398], [-0.121, 1.023, 21.399], [-4.67, 4.217, 21.446], [3.216, 5.778, 23.355], [-1.362, 8.996, 23.256], [0.973, 2.612, 23.324], [-3.608, 5.828, 23.249], [-3.586, 8.184, 23.258], [0.993, 4.968, 23.334], [-5.832, 5.035, 23.324], [-1.244, 1.808, 23.256], [-5.809, 7.387, 23.323], [-1.231, 4.167, 23.254], [-3.551, 10.539, 23.355], [1.032, 7.33, 23.262]]}}, {"contact_face": "(110)", "contact_strains_percent": [-3.5, -4.1], "area_angstrom2": 56.9, "formula": "Cd26Ni23Se12Si42Te14", "electron_barrier_eV": 0.2, "hole_barrier_eV": 0.9, "interface_energy_J_per_m2": 1.01, "k_mesh": [4, 4, 1], "largest_force_eV_per_angstrom": 0.062, "relaxation_settled": true, "thickest_mixed_layer_angstrom": 0.0, "contact_atoms": 65, "contact_atoms_over_3.6_angstrom_from_the_semiconductors": 47, "structure_from_the_learned_potential": {"lattice_angstrom": [[0.0, 6.324, 0.0], [-9.002, 0.0, 0.0], [-1.524, 2.121, 44.092]], "species": ["Ni", "Ni", "Ni", "Si", "Si", "Si", "Si", "Si", "Si", "Ni", "Si", "Si", "Si", "Si", "Ni", "Si", "Si", "Ni", "Ni", "Cd", "Te", "Cd", "Te", "Se", "Se", "Cd", "Cd", "Te", "Cd", "Cd", "Te", "Se", "Cd", "Se", "Cd", "Cd", "Te", "Cd", "Te", "Se", "Cd", "Se", "Cd", "Cd", "Te", "Cd", "Te", "Se", "Cd", "Se", "Cd", "Cd", "Te", "Cd", "Te", "Se", "Cd", "Se", "Cd", "Te", "Cd", "Cd", "Te", "Cd", "Cd", "Se", "Se", "Te", "Cd", "Te", "Cd", "Ni", "Ni", "Si", "Si", "Ni", "Si", "Si", "Si", "Si", "Ni", "Si", "Si", "Si", "Si", "Si", "Si", "Ni", "Ni", "Ni", "Si", "Si", "Si", "Si", "Si", "Si", "Ni", "Ni", "Ni", "Si", "Si", "Si", "Si", "Si", "Si", "Ni", "Ni", "Ni", "Si", "Si", "Si", "Si", "Si", "Si", "Ni", "Ni", "Ni"], "cartesian_positions_angstrom": [[-3.936, 1.491, -18.232], [-0.902, 3.6, -18.212], [-6.921, 5.67, -18.179], [-1.651, 1.452, -18.124], [-0.195, 5.741, -18.118], [-3.186, 3.644, -18.085], [-4.65, 5.663, -18.086], [-6.202, 1.508, -18.031], [-7.635, 3.527, -18.007], [-0.92, 0.414, -16.2], [-3.202, 0.539, -16.163], [-4.575, 2.514, -16.156], [-7.664, 0.304, -16.138], [-0.242, 2.605, -16.145], [-3.926, 4.688, -16.14], [-1.639, 4.583, -16.098], [-6.221, 4.705, -16.072], [-6.908, 2.491, -16.033], [-2.398, 2.565, -15.196], [-4.573, 5.835, -13.742], [-6.656, 1.59, -13.566], [-0.05, 6.295, -13.553], [-2.42, 1.36, -13.009], [-8.991, 4.744, -11.334], [-4.564, 4.753, -11.256], [-6.764, 3.273, -11.252], [-2.281, 3.386, -11.084], [-6.781, 1.58, -9.029], [-9.012, 6.196, -9.047], [-4.514, 6.252, -9.0], [-2.246, 1.583, -8.916], [-4.521, 4.752, -6.763], [-6.764, 3.261, -6.753], [0.001, 4.757, -6.77], [-2.256, 3.309, -6.701], [-4.501, 6.213, -4.5], [-6.751, 1.58, -4.5], [0.0, 6.213, -4.5], [-2.25, 1.58, -4.5], [-4.501, 4.744, -2.25], [-6.751, 3.273, -2.25], [0.0, 4.744, -2.25], [-2.25, 3.273, -2.25], [-4.501, 6.213, 0.0], [-6.751, 1.58, 0.0], [0.0, 6.213, 0.0], [-2.25, 1.58, 0.0], [-4.501, 4.744, 2.25], [-6.751, 3.273, 2.25], [0.0, 4.744, 2.25], [-2.25, 3.273, 2.25], [-4.501, 6.213, 4.5], [-6.751, 1.58, 4.5], [0.0, 6.213, 4.5], [-2.25, 1.58, 4.5], [-4.505, 4.756, 6.768], [-6.762, 3.309, 6.703], [-0.026, 4.752, 6.762], [-2.268, 3.26, 6.756], [-6.759, 1.585, 8.917], [-0.025, 6.254, 8.998], [-4.523, 6.199, 9.041], [-2.292, 1.582, 9.032], [-6.799, 3.391, 11.085], [-2.28, 3.284, 11.25], [-0.079, 4.76, 11.255], [-4.507, 4.751, 11.33], [-6.935, 1.365, 13.007], [-4.564, 6.303, 13.547], [-2.172, 1.602, 13.562], [-0.091, 5.846, 13.741], [-6.929, 2.575, 15.188], [-2.428, 2.503, 16.029], [-1.74, 4.716, 16.068], [-6.161, 4.598, 16.084], [-8.447, 4.703, 16.142], [-4.764, 2.62, 16.135], [-3.185, 0.317, 16.132], [-0.096, 2.529, 16.158], [-7.724, 0.552, 16.167], [-5.442, 0.429, 16.189], [-3.157, 3.54, 18.002], [-1.721, 1.521, 18.027], [-0.171, 5.675, 18.09], [-7.712, 3.659, 18.088], [-4.717, 5.755, 18.107], [-6.174, 1.467, 18.113], [-2.441, 5.682, 18.175], [-5.426, 3.617, 18.198], [-8.458, 1.502, 18.234], [-3.174, 0.404, 20.068], [-0.181, 2.528, 20.114], [-6.176, 4.631, 20.092], [-4.705, 2.58, 20.093], [-1.703, 4.675, 20.08], [-7.709, 0.474, 20.113], [-2.446, 2.541, 20.046], [-8.442, 4.662, 20.111], [-5.443, 0.445, 20.111], [-3.175, 3.57, 22.014], [-0.174, 5.678, 22.063], [-6.177, 1.469, 22.053], [-4.708, 5.742, 22.045], [-1.71, 1.526, 22.021], [-7.713, 3.636, 22.064], [-2.443, 5.708, 22.027], [-8.446, 1.496, 22.066], [-5.446, 3.606, 22.038], [-3.174, 0.412, 23.984], [-0.177, 2.514, 24.02], [-6.184, 4.638, 23.981], [-4.707, 2.583, 23.983], [-1.706, 4.686, 23.982], [-7.707, 0.459, 24.01], [-2.444, 2.55, 23.963], [-8.449, 4.65, 24.039], [-5.441, 0.446, 23.995]]}, "structure_relaxed_in_r2scan": {"lattice_angstrom": [[0.0, 6.324, 0.0], [-9.002, 0.0, 0.0], [-1.526, 2.125, 44.163]], "species": ["Ni", "Ni", "Ni", "Si", "Si", "Si", "Si", "Si", "Si", "Ni", "Si", "Si", "Si", "Si", "Ni", "Si", "Si", "Ni", "Ni", "Cd", "Te", "Cd", "Te", "Se", "Se", "Cd", "Cd", "Te", "Cd", "Cd", "Te", "Se", "Cd", "Se", "Cd", "Cd", "Te", "Cd", "Te", "Se", "Cd", "Se", "Cd", "Cd", "Te", "Cd", "Te", "Se", "Cd", "Se", "Cd", "Cd", "Te", "Cd", "Te", "Se", "Cd", "Se", "Cd", "Te", "Cd", "Cd", "Te", "Cd", "Cd", "Se", "Se", "Te", "Cd", "Te", "Cd", "Ni", "Ni", "Si", "Si", "Ni", "Si", "Si", "Si", "Si", "Ni", "Si", "Si", "Si", "Si", "Si", "Si", "Ni", "Ni", "Ni", "Si", "Si", "Si", "Si", "Si", "Si", "Ni", "Ni", "Ni", "Si", "Si", "Si", "Si", "Si", "Si", "Ni", "Ni", "Ni", "Si", "Si", "Si", "Si", "Si", "Si", "Ni", "Ni", "Ni"], "cartesian_positions_angstrom": [[-3.93, 1.488, -18.25], [-0.907, 3.604, -18.217], [-6.926, 5.666, -18.206], [-1.647, 1.444, -18.156], [-0.19, 5.741, -18.175], [-3.186, 3.651, -18.098], [-4.656, 5.656, -18.103], [-6.189, 1.498, -18.044], [-7.644, 3.526, -18.021], [-0.905, 0.385, -16.238], [-3.177, 0.535, -16.177], [-4.558, 2.509, -16.157], [-7.656, 0.286, -16.138], [-0.236, 2.584, -16.156], [-3.95, 4.704, -16.137], [-1.659, 4.561, -16.08], [-6.24, 4.699, -16.073], [-6.897, 2.474, -16.067], [-2.38, 2.537, -15.193], [-4.532, 5.827, -13.723], [-6.643, 1.598, -13.572], [-0.067, 6.305, -13.547], [-2.413, 1.372, -12.976], [-8.981, 4.751, -11.31], [-4.566, 4.754, -11.22], [-6.764, 3.268, -11.264], [-2.276, 3.416, -11.079], [-6.78, 1.58, -9.019], [-9.013, 6.2, -9.041], [-4.511, 6.256, -8.996], [-2.244, 1.591, -8.911], [-4.518, 4.754, -6.754], [-6.762, 3.272, -6.759], [0.002, 4.757, -6.76], [-2.255, 3.318, -6.704], [-4.501, 6.213, -4.5], [-6.751, 1.58, -4.5], [0.0, 6.213, -4.5], [-2.25, 1.58, -4.5], [-4.501, 4.744, -2.25], [-6.751, 3.273, -2.25], [0.0, 4.744, -2.25], [-2.25, 3.273, -2.25], [-4.501, 6.213, 0.0], [-6.751, 1.58, 0.0], [0.0, 6.213, 0.0], [-2.25, 1.58, 0.0], [-4.501, 4.744, 2.25], [-6.751, 3.273, 2.25], [0.0, 4.744, 2.25], [-2.25, 3.273, 2.25], [-4.501, 6.213, 4.5], [-6.751, 1.58, 4.5], [0.0, 6.213, 4.5], [-2.25, 1.58, 4.5], [-4.506, 4.755, 6.756], [-6.764, 3.319, 6.701], [-0.025, 4.753, 6.752], [-2.268, 3.273, 6.756], [-6.758, 1.588, 8.905], [-0.024, 6.256, 8.993], [-4.527, 6.197, 9.034], [-2.294, 1.575, 9.009], [-6.801, 3.413, 11.07], [-2.289, 3.265, 11.249], [-0.09, 4.747, 11.211], [-4.505, 4.745, 11.299], [-6.955, 1.361, 12.954], [-4.606, 6.298, 13.532], [-2.172, 1.581, 13.541], [-0.065, 5.815, 13.711], [-6.926, 2.556, 15.157], [-2.422, 2.479, 16.025], [-1.766, 4.706, 16.045], [-6.184, 4.571, 16.041], [-8.474, 4.714, 16.133], [-4.763, 2.593, 16.112], [-3.18, 0.296, 16.108], [-0.086, 2.52, 16.126], [-7.702, 0.549, 16.159], [-5.429, 0.392, 16.209], [-3.163, 3.535, 17.971], [-1.709, 1.51, 18.01], [-0.178, 5.67, 18.091], [-7.707, 3.663, 18.087], [-4.709, 5.752, 18.142], [-6.17, 1.46, 18.115], [-2.442, 5.672, 18.178], [-5.426, 3.619, 18.16], [-8.45, 1.503, 18.23], [-3.172, 0.398, 20.075], [-0.168, 2.524, 20.134], [-6.169, 4.634, 20.087], [-4.709, 2.598, 20.093], [-1.702, 4.682, 20.094], [-7.707, 0.487, 20.131], [-2.44, 2.542, 20.015], [-8.438, 4.67, 20.131], [-5.436, 0.457, 20.137], [-3.18, 3.574, 22.004], [-0.179, 5.68, 22.098], [-6.178, 1.475, 22.084], [-4.708, 5.749, 22.078], [-1.712, 1.528, 22.02], [-7.711, 3.632, 22.101], [-2.442, 5.713, 22.042], [-8.45, 1.493, 22.102], [-5.449, 3.614, 22.044], [-3.17, 0.415, 24.017], [-0.176, 2.51, 24.054], [-6.17, 4.636, 24.008], [-4.71, 2.598, 24.008], [-1.71, 4.701, 24.013], [-7.704, 0.47, 24.049], [-2.439, 2.563, 23.964], [-8.443, 4.654, 24.094], [-5.438, 0.458, 24.044]]}}], "notes_on_the_results": {"notes": ["at electron barriers under 0.14 eV the Fermi level is inside r²SCAN's own conduction band, whose electrons may hold the barrier up", "the search could add or remove atoms at the chemical potentials given, as if from a reservoir, and the interface energy includes what that gained; had the two crystals been their only source, with pure elements left over or the alloy's proportions shifted, the same cells would give 1.19 J/m², or less if those elements reacted in turn"]}, "run_times": ["structure search with the learned potential PET-MAD, 3 runs (117 to 174 atoms): 551 to 1,365 s each on 16 vCPUs (AMD EPYC, Intel Xeon).", "r²SCAN relaxation in our DFT code, 3 runs (117 to 174 atoms): 154 to 361 s each on 16 vCPUs (AMD EPYC).", "r²SCAN single point in our DFT code (174 atoms): 1,266 s on 16 vCPUs (AMD EPYC).", "r²SCAN single point in our DFT code, 2 runs (117 to 163 atoms): 238 to 314 s each on 16 vCPUs (AMD EPYC)."]}